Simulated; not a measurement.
{"formula": "Mg4PdCu", "space_group": "I422", "property": "Bader charges", "method": {"name": "r²SCAN, with Bader's analysis of the density", "program": "our DFT code", "known_error": "In our tests on over 100 crystals, our DFT code's and VASP's mean charges of an element differed by 0.01 e in the median, and by about 0.3 e at most, in perchlorates, where our DFT code's match a calculation with all the electrons."}, "notes": ["A Bader charge is not an oxidation state: in a salt it's usually smaller, and in an alloy it also counts how the atoms share the space.", "Our own script averages the atoms' charges, and gives any maximum of the density on a bond between two like atoms of a non-metal or metalloid to those atoms.", "Electrons between the atoms, as in an electride, count as an atom's unless the density has a maximum there."], "structure": {"cell": {"a": 6.387, "c": 5.377}, "sites": [["Mg", "8j", 0.1715, 0.6715, 0.25], ["Pd", "2a", 0, 0, 0], ["Cu", "2b", 0, 0, 0.5]], "relaxed_in": "r²SCAN", "starting_structure": "a calculated one from the Alexandria database"}, "values": {"mean_charges_e": {"Mg": 1.32, "Pd": -3.1, "Cu": -2.18}, "mean_basin_volumes_Å3": {"Mg": 9.2, "Pd": 40.8, "Cu": 32.3}}, "ground_state": {"method": "r²SCAN", "program": "our DFT code", "energy_above_hull_meV_per_atom": 8, "magnetic_order": "none"}, "run_times": {"this_property": ["Our DFT code, r²SCAN single point with Bader charges (6 atoms, 768 k-points): 27 s on 4 vCPUs (AMD EPYC)."]}}